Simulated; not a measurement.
{"formula": "FrNa2P", "space_group": "Pmmn", "property": "spin–orbit splittings at the band edges", "method": {"name": "r²SCAN with spin–orbit coupling", "program": "dft", "known_error": "In our tests on 11 semiconductors with no atom heavier than tellurium, r²SCAN's split-off energies were typically 5% under the measured ones (in Carrier and Wei, arXiv:cond-mat/0403409), while its gaps are usually too narrow, and its spin splittings have had only one test against measurement (Sakano et al., arXiv:1205.3005)."}, "notes": ["The bands, and so the gap, were made self-consistent with spin–orbit coupling, with no atom moved.", "The crystal has an inversion, which with time reversal keeps every level twofold, so no band's spins are split.", "Coordinates of k are in the reciprocal axes of the conventional cell.", "The remaining notes are on the crystal's structure and ground state.", "Nearly all the compounds of Fr from which the hull is built are copies of like elements' compounds, so a missing competing phase is likelier than usual."], "caution": "The crystal's structure or ground state is in some doubt; see the notes after the results.", "values": {"r²SCAN_gap_without_the_coupling_eV": 0.48, "r²SCAN_gap_with_the_coupling_eV": 0.49, "valence_top_at": "zone-boundary point k = (0, 0, 0.5)", "conduction_bottom_at": "Γ", "valence_spin_splitting_meV": 0, "valence_spin_splitting_coefficient_α_eV_Å": 0, "conduction_spin_splitting_meV": 0, "conduction_spin_splitting_coefficient_α_eV_Å": 0}, "structure": {"origin_choice": 2, "cell": {"a": 4.947, "b": 6.997, "c": 7.38}, "sites": [["Fr", "2a", 0.25, 0.25, 0.0742], ["Na", "4e", 0.25, 0.0379, 0.6031], ["P", "2b", 0.25, 0.75, 0.3198]], "relaxed_in": "r²SCAN+rVV10", "starting_structure": "a guess, made by putting other elements into another crystal's structure, with its cell estimated from like compounds, by learned potentials and a fit to DFT's volumes"}, "ground_state": {"method": "r²SCAN+rVV10", "program": "dft", "energy_above_hull_meV_per_atom": 3, "magnetic_order": "none"}, "notes_on_the_results": {"notes": ["Without the coupling, neither edge is a threefold level that lies clear of the other bands, so no split-off energy is given.", "The remaining notes are on the crystal's structure and ground state.", "In r²SCAN+rVV10, a gap as narrow as this crystal's is often half the real one, or less."]}, "run_times": {"this_property": ["r²SCAN single point, 2 runs (8 atoms): 10 s (54 k-points) and 18 s (144 k-points) on 4 vCPUs (Intel Xeon).", "r²SCAN single point with band energies (8 atoms, 90 k-points, bands at 110 k-points): 7 s on 16 vCPUs (Intel Xeon).", "r²SCAN single point with band energies (8 atoms, 90 k-points, bands at 8 k-points): 14 s on 4 vCPUs (Intel Xeon).", "r²SCAN+SOC single point with band energies (8 atoms, 60 k-points, with a search for the band edges over many further k-points): 2.0 min on 16 vCPUs (Intel Xeon).", "Together these used 37 vCPU-minutes."]}}